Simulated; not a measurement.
{"material": "Li2Ta3N5", "space_group": "C2/m (12)", "method": "Plane-wave PAW DFT in our DFT code, on a perfect, fully ordered crystal, which may really be disordered, or stable only at another pressure or temperature. The main method, r²SCAN, relaxed it at 0 K within its space group, and searched its primitive cell for a lower electronic or magnetic state. Its Fermi surface is in r²SCAN, PBEsol, LAK (the meta-GGA of Lebeda, Aschebrock and Kümmel), HSE06 and r²SCAN with spin–orbit coupling, all from that structure and any moments, with no further search. Spin–orbit coupling is left out unless it's named. The interpolated bands were cut into sheets at a row of energies, for a thermal mean at 295 K, and Chambers's formula was summed over the electrons' semiclassical orbits on them, without magnetic breakdown. Except in any section on phonons, the scattering isn't calculated. Every state is assumed to have either the same mean free path λ or the same relaxation time, whose size then cancels from the weak-field Hall coefficient. In PBEsol and r²SCAN with spin–orbit coupling the sheets are the program's coarser ones, since the run with the usual ones failed. The Hall tensors for assumed scattering in PBEsol and r²SCAN with spin–orbit coupling, at 295 K, and any bands' parts of them, come instead from further runs, in which our own code summed the weak-field limit of Chambers's formula over the sheets' triangles, with no orbits. Those sheets were cut at the usual accuracy, though in PBEsol without the program's optional refinement.", "definitions": "The Hall tensor R is that of E = (R B) × J, and is negative for electrons. Its mean is a third of its trace. The Hall density is 1/|eR|, from that mean, and counts the carriers only for a single round pocket. ρλ is the resistivity times an equal path, and its mean is that of the mean conductivity. The Hall mobility is the size of the mean R over the mean resistivity, so in an anisotropic metal it mixes directions. It's left out where the anisotropy is extreme, or puts it above the mobility for every choice of axes. The ballistic conductance is per area of the named plane. x lies along a, y in the plane of a and b, and z at right angles to both.", "tests": "Our tests, as shares of a Hall tensor's largest component (or of 0.5e-10 m³/C, if that is more), for assumed scattering: in the main method, finer meshes and sheets moved about 4,000 metals' tensors at 0 K by a median 0.3%, about one in 100 by over 10%, and the worst by 56%. Our own sum over the triangles stands in for the orbits where the usual sheets failed, where ρλ differs over tenfold between directions, or where the tensors at 0 and 295 K lie very far apart. In PBEsol, VASP with BoltzTraP2 repeated 131 cells of up to 8 atoms within a median 2.5% for equal paths and 5% for equal times, though a tenth were over about 20% off, and the worst 73%. The finer settings moved the mean transverse magnetoresistance at 100 T nm by a median 0.3% of itself and up to 20%, where it's over 0.001%. HSE06's k-mesh is twice as coarse as the others', and neither it nor the phonons' meshes were tested.", "lab_check": "Our Hall coefficients missed their lab check, which was fixed beforehand for equal paths. In 15 nonmagnetic compounds at room temperature, two of them silicides and none an aluminide, the main method's differed from the measured ones by a median 59%, with one sign wrong, and 5 of 14 elements' signs were wrong too. For equal times the compounds' differed by 57%, with no sign wrong. With the phonons' own scattering they differed by 39%, with no sign wrong, in the 14 that gave a value. Most of the measurements are of films or were read off figures, and three doubtful ones were left out. Other studies of three of our worst misses, which we looked for only afterwards, differ from those used by up to tenfold and lie nearer to ours, so these figures may overstate our errors up to twofold.", "doubts": ["Some of these results are doubtful; see the notes after them."], "with_the_phonons'_scattering": "Its phonons weren't calculated, so its stability is unchecked too.", "Hall_coefficient_at_295_K_for_assumed_scattering_1e-10_m3_C": {"r²SCAN": {"equal_mean_free_paths": {"xx": -3.49, "xz": 0.281, "yy": -4.02, "zx": 0.763, "zz": -5.96, "mean": -4.49}, "equal_relaxation_times": {"xx": -1.28, "xz": 0.568, "yy": -2.5, "zx": 1.61, "zz": -5.41, "mean": -3.06}}, "PBEsol": {"equal_mean_free_paths": {"xx": -2.8, "xz": 0.358, "yy": -1.11, "zx": 0.847, "zz": -5.52, "mean": -3.15}, "equal_relaxation_times": {"xx": -1.36, "xz": 0.527, "yy": -1.65, "zx": 1.47, "zz": -5.3, "mean": -2.77}}, "LAK": {"equal_mean_free_paths": {"xx": -3.52, "xz": 0.3, "yy": -5.2, "zx": 0.821, "zz": -6.01, "mean": -4.91}, "equal_relaxation_times": {"xx": -1.11, "xz": 0.549, "yy": -3.35, "zx": 1.65, "zz": -5.37, "mean": -3.28}}, "HSE06": {"equal_mean_free_paths": {"xx": -3.42, "xz": 0.233, "yy": -6.23, "zx": 0.763, "zz": -5.94, "mean": -5.2}, "equal_relaxation_times": {"xx": -1.2, "xz": 0.525, "yy": -3.88, "zx": 1.6, "zz": -5.31, "mean": -3.46}}, "r²SCAN with spin–orbit coupling": {"equal_mean_free_paths": {"xx": -3.35, "xz": 0.212, "yy": -6.29, "zx": 0.685, "zz": -6.05, "mean": -5.23}, "equal_relaxation_times": {"xx": -1.05, "xz": 0.553, "yy": -4.76, "zx": 1.61, "zz": -5.61, "mean": -3.81}}}, "its_mean_for_equal_paths": {"sign": "All 5 methods with a value have it negative, though they share that assumption.", "range_across_methods_1e-10_m3_C": 2.08, "as_percent_of_their_mean_size": 45.0}, "from_that_mean": {"r²SCAN": {"sign": "as of electrons", "Hall_density_1e22_per_cm3": 1.39, "Hall_density_per_atom": 0.138, "Hall_mobility_for_each_nm_of_path_cm2_V_s": 2.0}, "PBEsol": {"sign": "as of electrons", "Hall_density_1e22_per_cm3": 1.98, "Hall_density_per_atom": 0.197, "Hall_mobility_for_each_nm_of_path_cm2_V_s": 1.45}, "LAK": {"sign": "as of electrons", "Hall_density_1e22_per_cm3": 1.27, "Hall_density_per_atom": 0.126, "Hall_mobility_for_each_nm_of_path_cm2_V_s": 2.17}, "HSE06": {"sign": "as of electrons", "Hall_density_1e22_per_cm3": 1.2, "Hall_density_per_atom": 0.119, "Hall_mobility_for_each_nm_of_path_cm2_V_s": 2.26}, "r²SCAN with spin–orbit coupling": {"sign": "as of electrons", "Hall_density_1e22_per_cm3": 1.19, "Hall_density_per_atom": 0.118, "Hall_mobility_for_each_nm_of_path_cm2_V_s": 2.29}}, "by_band_in_r²SCAN_for_equal_paths": {"about": "The bands near the Fermi level, upwards in energy, but for those with next to no part. Two that a screw axis sticks together on a face of the zone count as one.", "bands": [{"percent_of_the_conductivity": 0.3, "part_of_the_mean_Hall_coefficient_1e-10_m3_C": 0.232}, {"percent_of_the_conductivity": 36.1, "part_of_the_mean_Hall_coefficient_1e-10_m3_C": 0.033}, {"percent_of_the_conductivity": 31.4, "part_of_the_mean_Hall_coefficient_1e-10_m3_C": -0.497}, {"percent_of_the_conductivity": 24.8, "part_of_the_mean_Hall_coefficient_1e-10_m3_C": -1.86}, {"percent_of_the_conductivity": 5.9, "part_of_the_mean_Hall_coefficient_1e-10_m3_C": -1.69}, {"percent_of_the_conductivity": 1.5, "part_of_the_mean_Hall_coefficient_1e-10_m3_C": -0.7}]}, "magnetoresistance": {"about": "The rise of the resistivity in a field, in % and to no finer than 0.001, for equal paths. It depends only on the field times the path. A mean is over fields and currents along x, y and z. These values have no lab check.", "transverse_mean": {"r²SCAN": {"100 T nm": 2.1, "1000 T nm": 51.0}, "PBEsol": {"100 T nm": 2.4, "1000 T nm": 52.0}, "LAK": {"100 T nm": 2.0, "1000 T nm": 51.0}, "HSE06": {"100 T nm": 1.8, "1000 T nm": 51.0}, "r²SCAN with spin–orbit coupling": {"100 T nm": 1.9, "1000 T nm": 50.0}}, "longitudinal_mean": {"r²SCAN": {"100 T nm": 0.69, "1000 T nm": 13.0}, "PBEsol": {"100 T nm": 0.69, "1000 T nm": 14.0}, "LAK": {"100 T nm": 0.66, "1000 T nm": 12.0}, "HSE06": {"100 T nm": 0.64, "1000 T nm": 12.0}, "r²SCAN with spin–orbit coupling": {"100 T nm": 0.56, "1000 T nm": 12.0}}, "in_r²SCAN_at_100_T_nm": {"field along x": {"current along x": 0.89, "current along y": 0.59, "current along z": 4.0}, "field along y": {"current along x": 1.9, "current along y": 0.2, "current along z": 5.0}, "field along z": {"current along x": 1.1, "current along y": 0.19, "current along z": 0.99}}}, "Fermi_surface": {"r²SCAN": {"rho_lambda_1e-16_ohm_m2": {"xx": 33.2, "xz": -5.13, "yy": 14.8, "zx": -5.13, "zz": 29.0, "mean": 22.4}, "mean_speed_1e5_m_s": 6.38, "ballistic_conductance_1e15_S_m2": {"(001)": 0.259, "(100)": 0.254, "(010)": 0.412, "(110)": 0.403, "(101)": 0.303, "(011)": 0.409, "(111)": 0.404}}, "PBEsol": {"rho_lambda_1e-16_ohm_m2": {"xx": 31.3, "xz": -4.48, "yy": 14.8, "zx": -4.48, "zz": 27.4, "mean": 21.8}, "mean_speed_1e5_m_s": 6.19, "ballistic_conductance_1e15_S_m2": {"(001)": 0.27, "(100)": 0.266, "(010)": 0.414, "(110)": 0.409, "(101)": 0.314, "(011)": 0.415, "(111)": 0.411}}, "LAK": {"rho_lambda_1e-16_ohm_m2": {"xx": 34.3, "xz": -5.55, "yy": 14.8, "zx": -5.55, "zz": 29.5, "mean": 22.6}, "mean_speed_1e5_m_s": 6.41, "ballistic_conductance_1e15_S_m2": {"(001)": 0.255, "(100)": 0.249, "(010)": 0.413, "(110)": 0.401, "(101)": 0.3, "(011)": 0.409, "(111)": 0.403}}, "HSE06": {"rho_lambda_1e-16_ohm_m2": {"xx": 35.8, "xz": -6.03, "yy": 14.7, "zx": -6.03, "zz": 31.1, "mean": 23.0}, "mean_speed_1e5_m_s": 7.46, "ballistic_conductance_1e15_S_m2": {"(001)": 0.246, "(100)": 0.241, "(010)": 0.414, "(110)": 0.4, "(101)": 0.29, "(011)": 0.406, "(111)": 0.399}}, "r²SCAN with spin–orbit coupling": {"rho_lambda_1e-16_ohm_m2": {"xx": 34.2, "xz": -5.13, "yy": 14.7, "zx": -5.13, "zz": 31.0, "mean": 22.9}, "mean_speed_1e5_m_s": 6.26, "ballistic_conductance_1e15_S_m2": {"(001)": 0.246, "(100)": 0.245, "(010)": 0.412, "(110)": 0.402, "(101)": 0.288, "(011)": 0.406, "(111)": 0.4}}}, "at_0_K": {"Hall_coefficient_1e-10_m3_C": {"r²SCAN": {"equal_mean_free_paths": {"xx": -4.0, "xz": 0.327, "yy": -7.26, "zx": 0.738, "zz": -6.09, "mean": -5.79}, "equal_relaxation_times": {"xx": -1.34, "xz": 0.651, "yy": -3.23, "zx": 1.64, "zz": -5.45, "mean": -3.34}}}, "largest_change_of_a_component_with_finer_meshes_and_sheets_in_r²SCAN": {"equal_mean_free_paths": {"1e-10_m3_C": 0.15, "percent_of_the_largest_component": 2.1}, "equal_relaxation_times": {"1e-10_m3_C": 0.03, "percent_of_the_largest_component": 0.6}}}, "copper_calculated_likewise": {"Hall_coefficient_at_295_K_1e-10_m3_C": {"with_the_phonons'_scattering": {"r²SCAN": -0.399, "PBEsol": -0.389, "RPBE": -0.477}, "equal_mean_free_paths": {"r²SCAN": -0.357, "PBEsol": -0.358, "LAK": -0.35, "HSE06": -0.375}, "equal_relaxation_times": {"r²SCAN": -0.452, "PBEsol": -0.453, "LAK": -0.444, "HSE06": -0.472}}, "transverse_magnetoresistance_at_100_T_nm_percent": {"r²SCAN": 0.027, "PBEsol": 0.027, "LAK": 0.027, "HSE06": 0.028}}, "structure_in_r²SCAN": {"conventional_cell": {"lengths_A": [9.8203, 4.1935, 9.6363], "angles_deg": [90.0, 91.06, 90.0]}, "primitive_vectors_A": [[4.9102, -2.0968, 0.0], [4.9102, 2.0968, 0.0], [-0.1779, 0.0, 9.6347]], "fractional_sites": [["Li", 0.0428, 0.0428, 0.3465], ["Li", 0.9572, 0.9572, 0.6535], ["Li", 0.1483, 0.1483, 0.0473], ["Li", 0.8517, 0.8517, 0.9527], ["Ta", 0.2631, 0.2631, 0.755], ["Ta", 0.7369, 0.7369, 0.245], ["Ta", 0.3578, 0.3578, 0.4529], ["Ta", 0.6422, 0.6422, 0.5471], ["Ta", 0.4452, 0.4452, 0.1439], ["Ta", 0.5548, 0.5548, 0.8561], ["N", 0.0695, 0.0695, 0.8439], ["N", 0.9305, 0.9305, 0.1561], ["N", 0.1546, 0.1546, 0.5493], ["N", 0.8454, 0.8454, 0.4507], ["N", 0.2501, 0.2501, 0.2492], ["N", 0.7499, 0.7499, 0.7508], ["N", 0.3623, 0.3623, 0.9461], ["N", 0.6377, 0.6377, 0.0539], ["N", 0.454, 0.454, 0.6539], ["N", 0.546, 0.546, 0.3461]]}, "notes_on_the_results": {"doubts": ["In HSE06 the program warned of a possible lower state, with a gap or unpaired spins, though true metals can get that warning too. None was searched for.", "In r²SCAN its ρλ differs 2.5-fold between directions, so a polycrystal's Hall coefficient can lie far from this mean."]}, "run_times": ["relaxation of the crystal in our DFT code, with no result as it ran out of memory: 1,299 s on 32 vCPUs (Intel Xeon).", "r²SCAN relaxation of the crystal, with a search for lower electronic states, in our DFT code (20 atoms): 87 s on one H100.", "r²SCAN Fermi sheets at 295 K, with their orbits in a magnetic field, in our DFT code (20 atoms): 484 s on 16 vCPUs (AMD EPYC).", "r²SCAN Fermi sheets at 0 K, with their orbits in a magnetic field, in our DFT code, 2 runs (20 atoms): 198 to 225 s each on 16 vCPUs (AMD EPYC, Intel Xeon).", "PBEsol Fermi sheets at 295 K, with their orbits in a magnetic field, in our DFT code, in which at least one calculation stopped for want of memory: 168 s on 16 vCPUs (AMD EPYC).", "PBEsol Fermi sheets at 295 K, with their orbits in a magnetic field, in our DFT code (20 atoms): 77 s on 16 vCPUs (AMD EPYC).", "LAK Fermi sheets at 295 K, with their orbits in a magnetic field, in our DFT code (20 atoms): 293 s on 16 vCPUs (AMD EPYC).", "HSE06 Fermi sheets at 295 K, with their orbits in a magnetic field, in our DFT code (20 atoms): 1,463 s on 16 vCPUs (Intel Xeon).", "r²SCAN with spin–orbit coupling Fermi sheets at 295 K, with their orbits in a magnetic field, in our DFT code, in which at least one calculation stopped for want of memory, 2 runs: 226 to 401 s each on 16 vCPUs (AMD EPYC, Intel Xeon).", "r²SCAN with spin–orbit coupling Fermi sheets at 295 K, with their orbits in a magnetic field, in our DFT code (20 atoms): 176 s on 32 vCPUs (AMD EPYC).", "PBEsol Fermi sheets at 295 K, for the sum over their triangles, in our DFT code (20 atoms): 106 s on 16 vCPUs (Intel Xeon).", "r²SCAN with spin–orbit coupling Fermi sheets at 295 K, for the sum over their triangles, in our DFT code, in which at least one calculation stopped for want of memory: 273 s on 16 vCPUs (AMD EPYC).", "r²SCAN with spin–orbit coupling Fermi sheets at 295 K, for the sum over their triangles, in our DFT code (20 atoms): 1,706 s on 32 vCPUs (Intel Xeon)."]}